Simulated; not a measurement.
{"formula": "Pd3CuAg", "space_group": "P-1", "property": "plasma frequency and Fermi velocity", "method": {"name": "r²SCAN", "program": "The DFT code and BoltzTraP2 26.3.1", "known_error": "In our tests on 28 metals, its plasma frequencies missed the measured ones by 13% in the median and were mostly too high, most of all in the magnets Fe and FeSn, at 1.7 and 2.6 times the measured."}, "notes": ["The sums over the Fermi surface are at 300 K, without spin–orbit coupling. The plasma frequency is Drude's, unscreened. All electrons are taken to have one mean free path λ, which isn't calculated. Correlations that make electrons heavier are left out."], "caution": "Some of these results are doubtful; see the notes after them.", "values": {"plasma_frequency_eV": 3.49, "rms_fermi_velocity_1e5_m_per_s": 2.72, "resistivity_times_mean_free_path_1e-16_ohm_m2": 14.6, "lowest_plasma_frequency_eV": 3.05, "highest_plasma_frequency_eV": 3.89, "resistivity_times_mean_free_path_along_best_axis_1e-16_ohm_m2": 13.5, "resistivity_times_mean_free_path_along_worst_axis_1e-16_ohm_m2": 16.5}, "structure": {"cell": {"a": 4.764, "b": 4.778, "c": 7.263, "alpha": 108.63, "beta": 103.04, "gamma": 99.55}, "sites": [["Pd", "2i", 0.0359, 0.097, 0.3369], ["Pd", "2i", 0.2569, 0.4961, 0.7609], ["Pd", "2i", 0.4316, 0.898, 0.1408], ["Cu", "2i", 0.1478, 0.2983, 0.0472], ["Ag", "2i", 0.346, 0.6976, 0.4472]], "relaxed_in": "r²SCAN", "starting_structure": "a calculated one from the Alexandria database"}, "ground_state": {"method": "r²SCAN", "program": "dft", "energy_above_hull_meV_per_atom": 30, "magnetic_order": "none"}, "notes_on_the_results": {"notes": ["The plasma frequency is 3.89 eV at 28° from a, 3.49 at 5° from [101] and 3.05 at 17° from the normal to the ac plane, with a root mean square of 3.49. On their own k-mesh, these sums have 0.93 states per eV and atom at the Fermi level.", "The resistivity times λ is 13.5 × 10⁻¹⁶ Ω m² at 5° from c, 14.1 at 4° from the normal to the bc plane and 16.5 at 13° from the normal to the ac plane, with a harmonic mean of 14.6.", "A check of the slopes at some points suggests that the interpolation makes the plasma frequency about 5% too low."]}, "run_times": {"this_property": ["r²SCAN single point with band energies, 33 runs (10 atoms, 320 k-points): from 21 s (bands at 272 k-points) to 43 s (bands at 774 k-points) on 16 vCPUs (AMD EPYC), summing to 16 min.", "BoltzTraP2, band interpolation and Boltzmann transport, 3 runs (10 atoms, 10 bands): from 11 s (272 irreducible k-points) to 37 s (2,167 irreducible k-points) on 4 vCPUs (AMD EPYC), summing to 64 s.", "BoltzTraP2, band interpolation and Boltzmann transport, 2 runs (10 atoms, 10 bands): 86 s (6,197 irreducible k-points) and 12 min (13,476 irreducible k-points) on 32 vCPUs (AMD EPYC).", "Together these used 12 vCPU-hours."]}}